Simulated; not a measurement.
{"formula": "LiGe", "space_group": "I4_1/amd", "property": "orbital make-up of the electronic states", "method": {"name": "r²SCAN, with Löwdin's projections of the states", "program": "our DFT code", "known_error": "In our tests on 61 crystals, our DFT code and VASP agreed within 0.05 eV on a centre and 1 point on a share nine times in ten, but another choice of orbitals often changes a share by 10 to 60% of itself, and typically moves a centre by 0.1 eV, or by 0.3 for an early metal's d and 0.7 for a metal's p."}, "notes": ["Our DFT code projects the states on free atoms' orbitals, made orthogonal by Löwdin's method, and our own script averages over energy, so counts and shares are approximate.", "A shell's centre is the mean energy of the middle 80% of its filled states, over all its element's atoms, and its marks are the means around their 10% and 90% points. Its count includes its share of the bonds, so a formally empty shell has one too.", "Energies are from the Fermi level, and states are counted down to −17 eV. A shell may have gaps between its marks, so its centre is a mean and needn't be a level. Weight in a distant band can pull a mark far out, and the centre too.", "Densities of states are of both spins, and are converged to about 5%, except beside narrow peaks and in dips. Those at the Fermi level are averaged over about 0.1 eV, so beside a steep edge they take in its tail.", "The rest of the states lies in shells that aren't named, such as most elements' outer s, or in no orbital, as between the atoms. Most metals' empty p shells aren't projected on, so their neighbours' counts and shares take in part of that weight.", "The remaining notes are on the crystal's structure and ground state.", "A real form can lie above another if it is made at high pressure or temperature. DFT can also misrank two forms, as r²SCAN puts rutile above anatase, and hcp Co above bcc."], "caution": "The crystal's structure or ground state is in some doubt; see the notes after the results.", "values": {"filled_shells": {"Ge 4s": {"electrons_per_atom": 1.5, "centre_eV": -8.32, "lower_mark_eV": -11.2, "upper_mark_eV": -3.1}, "Ge 4p": {"electrons_per_atom": 3.1, "centre_eV": -3.07, "lower_mark_eV": -7.7, "upper_mark_eV": -0.8}}, "states_at_the_fermi_level_per_eV_per_atom": 0.2, "mean_states_per_eV_per_atom_in_ranges_from_the_fermi_level": {"−1.5 to 0 eV": 0.25, "−0.3 to 0 eV": 0.19, "0 to 0.3 eV": 0.2, "0 to 1.5 eV": 0.24}, "shares_at_the_fermi_level_percent": {"Ge 4p": 83, "Ge 4s": 10, "the rest": 7}, "states_at_the_fermi_level_per_eV_per_atom_of_its_element": {"Ge 4s": 0.041, "Ge 4p": 0.34}}, "structure": {"origin_choice": 2, "cell": {"a": 4.029, "c": 23.198}, "sites": [["Li", "4a", 0, 0.75, 0.125], ["Li", "8e", 0, 0.25, 0.0373], ["Ge", "4b", 0, 0.25, 0.375], ["Ge", "8e", 0, 0.25, 0.2009]], "relaxed_in": "r²SCAN", "starting_structure": "a calculated one from the Materials Project"}, "ground_state": {"method": "r²SCAN", "program": "our DFT code", "energy_above_hull_meV_per_atom": 34, "magnetic_order": "none"}, "notes_on_the_results": {"notes": ["Within 1.5 eV of the Fermi level the density of states, per eV and atom and averaged over about 0.1 eV, is highest (0.33) at the lower end of that range. Within 1.5 eV of the Fermi level it is lowest (0.16) at +0.40 eV.", "The remaining notes are on the crystal's structure and ground state.", "The crystal lies 34 meV per atom above another structure of this formula, a measured one (COD 4030886) in space group I4_1/a."]}, "run_times": {"this_property": ["Our DFT code, r²SCAN single point with density of states (12 atoms, 9×9×9 k-mesh, 17×17×17 k-mesh for the density of states): 32 s on 16 vCPUs (AMD EPYC)."]}}